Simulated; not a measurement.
{"formula": "Ta4FeNi", "space_group": "P4/mcc", "property": "electric field gradients and quadrupole couplings", "method": {"name": "r²SCAN", "program": "our DFT code", "known_error": "In our tests on 74 crystals, none a known magnet or with a U, 83 quadrupole couplings lay typically 10% from the measured ones, but small ones can be far off, and in four salts with nearly degenerate d orbitals Fe's Mössbauer splittings were mostly 1.6 to 3 times too large."}, "notes": ["The gradients are for atoms at rest. Vzz is the tensor's principal value of largest size. A coupling is the size of eQVzz/h, for the isotope's tabulated quadrupole moment Q (Stone, IAEA, INDC(NDS)-0833, 2021).", "Spin–orbit coupling is left out, which can move the gradients at and beside Ta. In our tests it moved some heavy elements' by next to nothing, and Bi's in Bi₂Se₃ by over half.", "The gradient at Ni is less sure than the known error says. In our repeats of gradients over 0.3 × 10²¹ V/m² that passed our other checks, our DFT code's and VASP's sizes differed by over a quarter at 17 of 48 sites of Ni and 12 of 44 of Ir, against 4% of all others.", "The gradients are those of the magnetic state, whose order, uneven filling of the orbitals or slight distortion can give a site a gradient or an asymmetry that the structure's symmetry forbids. Where it makes a site's atoms differ, the largest is given. An NQR line leaves out the hyperfine field of that order, which would split it.", "The remaining notes are on the crystal's structure and ground state.", "r²SCAN puts the magnetic metals Cr, Fe and Co too low in energy beside many of their compounds, so one that has been made can seem unstable, most of all where that element is among its competing phases.", "r²SCAN can give a metal moments that are too large, or that the real one lacks, and can choose the wrong order."], "caution": "Some of these results are doubtful; see the notes after them.", "values": {"sites": {"Ta": {"Vzz_1e21_V_per_m2": 8.94, "asymmetry": 0.67, "isotope": "181Ta", "quadrupole_coupling_size_MHz": 685, "highest_NQR_line_MHz": 140}, "Fe": {"Vzz_1e21_V_per_m2": 0.29, "asymmetry": 0.0}, "Ni": {"Vzz_1e21_V_per_m2": 3.52, "asymmetry": 0.0, "Vzz_axis": "along c (towards a neighbouring Ni)", "isotope": "61Ni", "quadrupole_coupling_size_MHz": 13.8, "highest_NQR_line_MHz": 6.89}}}, "structure": {"cell": {"a": 6.179, "c": 4.892}, "sites": [["Ta", "8m", 0.1594, 0.3393, 0], ["Fe", "2a", 0, 0, 0.25], ["Ni", "2c", 0.5, 0.5, 0.25]], "relaxed_in": "r²SCAN", "starting_structure": "a calculated one from the Alexandria database"}, "ground_state": {"method": "r²SCAN", "program": "our DFT code", "energy_above_hull_meV_per_atom": 23, "magnetic_order": "ferromagnetic"}, "notes_on_the_results": {"notes": ["By Löwdin's projections, Ni's d orbitals hold 8.72 electrons, and dxy + dx²−y² − (dxz + dyz)/2 − dz² is +0.07, with z along the axis of Vzz. These counts move charge from anions to cations, so they compare only between sites with like neighbours, and to about 0.03 electron. A positive imbalance makes Vzz more positive, but uneven p orbitals, which aren't counted, often outweigh it.", "At Ta and Fe, a coarser mesh of k-points may change the gradient by up to a quarter, or by 0.04 × 10²¹ V/m² where it is small."]}, "run_times": {"this_property": ["Our DFT code, r²SCAN single point with electric field gradients, 2 runs (12 atoms, spin-polarised): 21 s (448 k-points) and 33 s (1,008 k-points) on 16 vCPUs (AMD EPYC).", "Our DFT code, r²SCAN single point (12 atoms, 448 k-points, spin-polarised): 40 s on 16 vCPUs (Intel Xeon).", "Together these used 25 vCPU-minutes."]}}